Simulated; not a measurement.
{"title": "Self-diffusion of Ta in θ-TaN, by Ta vacancies", "series": ["Guests in θ-TaN, on the Ta site"], "method": "Plane-wave PAW DFT in our DFT code, in a neutral periodic cell of the ideal crystal, of fixed size, at 0 K, with no zero-point energy or spin–orbit coupling. The learned potential PET-OMat-S 1.0 proposed starting structures, and gives none of the values. r²SCAN relaxed them with quicker settings: a 2×2×2 k-mesh, a smearing of 0.2 eV, coarser grids, larger cores for a host's late metals, and plane waves that fade out around 390 eV. r²SCAN's energies are single points at those structures, on a 6×6×6 mesh (interpolated from a coarser one) with that cutoff at 510 eV and a search for lower electronic and magnetic states, and are extrapolated from a smearing of 0.1 eV to none. PBEsol, RPBE and optB86b-vdW gave single points on the coarse mesh, with spin only where r²SCAN has moments and with those structures stretched to each one's own lattice, and take r²SCAN's correction for the mesh. Tantalum has 13 valence electrons.", "search": "The potential found 9 forms and tried 42 paths between them. r²SCAN then made 10 relaxations, screened the saddles that could matter by single points, and made 7 climbing-image elastic bands, from bent starts. No saddle's vibrations were calculated. The search allows one vacancy, within 5.2 Å of the guest, and at most one host atom on a wrong site, so it leaves out clusters of vacancies. This is diffusion through the perfect lattice, while in a real film grain boundaries are often much faster.", "definitions": "The guest is one marked atom of the host's. The migration barrier is the highest saddle of the lowest path found on which the guest can travel without end, over the defect's lowest form. The activation energy also has the cost of making the vacancy. A removed host atom goes to a reservoir at either of two limits. Each is where the host meets that pure element (body-centred cubic Ta; N₂ gas) or, if that comes first, where the other element's vacancies cost nothing. Each method has its own limits, which are named as in r²SCAN. These are outer bounds, which ignore antisites, the host's other compounds and any that the guest would form. A relaxation volume is by how much the defect would swell the crystal at a fixed shape (which the bulk modulus also assumes), and directions are on the conventional cell's three axes.", "known_errors": "Against measurements, the main method's activation energies with equilibrium vacancies, taken at a pure element's chemical potential or midway between the two and not at these records' narrower limits, were 51% off on average (2.25 eV, and at worst 101% too high, for Mo in MoSi₂) for 10 cases in TiC, ZrC, NbC, NiAl, MoSi₂, TiSi₂, CoSi₂ and TiN, and 9 were too high. That misses our mark for the values. The other functionals erred alike. The cell's size and the search's limits explain a part. The rest, which wasn't tested, is probably that real samples are off stoichiometry, and diffuse by clusters of defects or along boundaries. So diffusion in a real film may be many decades faster. The barrier wasn't checked apart from the other terms. In tests, a final mesh 1.6 times as dense moved 9 barriers by 0.01 eV on average (0.4% of their size, and 0.03 eV at most), and 21 vacancies' formation energies by 0.03 eV on average (1.4% of their size, and 0.13 eV at most). Cells of twice the size moved 14 barriers by 0.09 eV on average (3.0% of their size, and 0.39 eV at most), and 12 vacancies' formation energies by 0.07 eV on average (2.3% of their size, and 0.29 eV at most). VASP in our DFT code's place moved 7 barriers by 0.01 eV on average (0.3% of their size, and 0.02 eV at most), and 4 vacancies' formation energies by 0.01 eV on average (0.3% of their size, and 0.02 eV at most). The search can miss a lower path or form. Of 53 routes that a test searched again, twice as hard and with other potentials, 4 ended with a saddle or a resting form over 0.1 eV lower, and 2 with one that much higher, by up to 23% of the barrier. ", "host": {"name": "θ-TaN", "structure": "WC type", "space_group": "P-6m2 (187)", "r²SCAN lattice constants, Å": [2.936, 2.936, 2.885], "r²SCAN bulk modulus, GPa": 357, "supercell": "128 sites, at least 11.54 Å from their images", "formation energy, eV per atom": {"r²SCAN": -1.33, "PBEsol": -1.33, "RPBE": -0.94, "optB86b-vdW": -1.33}, "r²SCAN mean Bader charges, e": {"Ta": 1.66, "N": -1.66}, "r²SCAN chemical potentials, in eV from the pure elements'": {"Ta-rich": {"Ta": 0.0, "N": -2.65}, "N-rich": {"Ta": -2.65, "N": 0.0}}}, "values": {"migration barrier, eV": {"r²SCAN": 3.87, "PBEsol": 3.86, "RPBE": 3.69, "optB86b-vdW": 3.81}, "vacancy's formation energy, eV": {"against pure Ta": {"r²SCAN": 3.66, "PBEsol": 3.68, "RPBE": 3.01, "optB86b-vdW": 3.66}, "Ta-rich": {"r²SCAN": 3.66, "PBEsol": 3.68, "RPBE": 3.01, "optB86b-vdW": 3.66}, "N-rich": {"r²SCAN": 1.0, "PBEsol": 1.01, "RPBE": 1.12, "optB86b-vdW": 0.99}}, "activation energy with equilibrium vacancies, eV": {"Ta-rich": {"r²SCAN": 7.52, "PBEsol": 7.54, "RPBE": 6.7, "optB86b-vdW": 7.47}, "N-rich": {"r²SCAN": 4.87, "PBEsol": 4.87, "RPBE": 4.81, "optB86b-vdW": 4.8}}, "directions": "That barrier is for travel in all three dimensions.", "agreement": "r²SCAN, PBEsol, RPBE and optB86b-vdW put the migration barrier from 3.69 to 3.87 eV, a spread of 5% of r²SCAN's value."}, "rates": {"about": "Each is log₁₀ of a rate in s⁻¹, as ν exp(−E/kT) with that functional's energy. ν is 3.5 THz, the frequency in a sine-shaped well of the limiting hop's r²SCAN height, length and mass. That leaves out the entropy and the number of equivalent hops, which can add two or more decades, and an error of 0.1 eV is 0.75 decades at 400 °C.", "one vacancy's passages over the highest saddle": {"100 °C": {"r²SCAN": -39.7, "PBEsol": -39.6, "RPBE": -37.3, "optB86b-vdW": -38.9}, "400 °C": {"r²SCAN": -16.4, "PBEsol": -16.4, "RPBE": -15.1, "optB86b-vdW": -16.0}, "800 °C": {"r²SCAN": -5.6, "PBEsol": -5.6, "RPBE": -4.8, "optB86b-vdW": -5.3}}}, "the lowest form, in r²SCAN": {"form": "The guest is on a site of Ta, 0.13 Å from its centre. Empty site: Ta (2.8 Å from the guest).", "guest's nearest atoms' distances, Å": {"N": [2.2, 2.2, 2.2, 2.29, 2.29, 2.29]}, "guest's Bader charge, e": 1.76, "guest's Bader volume, Å³": 12.0, "guest's moment, μB": 0.0, "relaxation volume, Å³": -4.2, "atoms around the guest (x y z from it, Å)": "N 0.00 1.79 -1.27; N -1.56 -0.90 -1.27; N 1.56 -0.90 -1.27; N 1.46 -0.84 1.56; N -1.46 -0.84 1.56; N 0.00 1.68 1.56; Ta 1.48 -2.54 0.13; Ta -1.48 -2.54 0.13; Ta 2.94 -0.01 0.13; Ta -2.94 -0.01 0.13; Ta 1.46 2.55 0.13; Ta -1.46 2.55 0.13; Ta 0.00 0.00 3.02"}, "the highest saddle, in r²SCAN": {"on a hop in which": "an atom of Ta moves 2.87 Å", "that atom's nearest atoms' distances, Å": {"N": [1.97, 1.97, 2.49, 2.49, 2.5, 2.5], "Ta": [2.53]}, "guest's nearest atoms' distances, Å": {"N": [2.21, 2.21, 2.23, 2.23, 2.24, 2.24], "Ta": [2.87, 2.87]}, "guest's Bader charge, e": 1.78, "guest's Bader volume, Å³": 11.8, "guest's moment, μB": 0.21, "relaxation volume, Å³": -1.1, "atoms around the guest (x y z from it, Å)": "N 1.48 -0.82 -1.42; N 1.49 -0.81 1.42; N -0.05 1.71 1.43; N -0.05 1.71 -1.43; N -1.50 -0.84 1.43; N -1.50 -0.84 -1.43; Ta -0.03 0.00 -2.87; Ta -0.03 0.00 2.87; Ta 2.88 0.22 0.00; Ta -1.49 -2.55 0.00; Ta 1.40 2.60 0.00; Ta -1.52 2.55 0.00; Ta -2.99 -0.01 0.00"}, "path": {"about": "Energies here are r²SCAN's with the quicker settings, over form A, which is the lowest with the final ones. These hops can be repeated without end, and each round advances the guest by 2.54 Å along [1 2 0] on average.", "forms": {"A": {"energy, eV": 0.0, "form": "The guest is on a site of Ta, 0.13 Å from its centre. Empty site: Ta (2.8 Å from the guest)."}, "B": {"energy, eV": 0.0, "form": "The guest is on a site of Ta, 0.02 Å from its centre. Empty site: Ta (5.1 Å from the guest)."}, "C": {"energy, eV": 0.0, "form": "The guest is on a site of Ta, 0.04 Å from its centre. Empty site: Ta (2.9 Å from the guest)."}}, "hops": [{"from": "B", "to": "C", "in which": "an atom of Ta moves 2.87 Å", "top, eV": 3.85}, {"from": "C", "to": "C", "in which": "an atom of Ta moves 2.87 Å", "top, eV": 3.85}, {"from": "C", "to": "C", "in which": "the guest moves 2.87 Å", "top, eV": 3.88}, {"from": "C", "to": "B", "in which": "an atom of Ta moves 2.87 Å", "top, eV": 3.85}]}, "run_times": ["r²SCAN relaxation of the perfect supercell, in our DFT code (128 atoms): 56 s on 16 vCPUs (AMD EPYC).", "r²SCAN single points at the full cutoff, on the fine mesh with a search for lower electronic states, and on the coarse mesh, in our DFT code, 7 runs (127 to 128 atoms): 532 to 3,116 s each on 16 vCPUs (AMD EPYC).", "single points in PBEsol, RPBE, optB86b-vdW, in our DFT code, 3 runs (127 to 128 atoms): 117 to 11,819 s each on 8 vCPUs (AMD EPYC).", "relaxations of a reference crystal or molecule in each functional, in our DFT code, 6 runs (1 to 2 atoms): 5 to 23 s each on 8 vCPUs (AMD EPYC).", "a search for forms and paths with the learned potential PET-OMat-S 1.0, which only proposes structures (127 atoms): 552 s on 8 vCPUs (AMD EPYC).", "a stretch of the search for the lowest path, which is many r²SCAN relaxations and elastic bands, in our DFT code, 4 runs (127 atoms): 2,554 to 4,322 s each on 16 vCPUs (AMD EPYC).", "a search for single sites' forms with the learned potential PET-OMat-S 1.0, which only proposes structures (127 atoms): 508 s on 4 vCPUs (AMD EPYC).", "r²SCAN relaxations of one site, in our DFT code (127 atoms): 99 s on 8 vCPUs (AMD EPYC)."]}